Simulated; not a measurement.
{"formula": "NiPdAl2", "space_group": "P4/mmm", "property": "optical response and colour of a metal", "method": {"name": "r²SCAN", "program": "dft", "known_error": "In our tests on 21 metals, its reflectance near 633 nm missed the measured one by 4 percentage points in the median, but by 19 to 28 in copper, TiN and AuAl₂, and in an earlier test by 38 in VN."}, "notes": ["The spectrum is that of independent particles, without local fields or spin–orbit coupling. The free electrons' damping isn't calculated, but taken as 0.1 eV. The transitions between bands are smeared by 0.1 eV, and their lifetimes, which would smooth peaks and dips, are left out.", "A reflectance is a flat surface's at normal incidence, and the colour is that of its mirror reflection in daylight. They and ε are means over polarisations. The film is free-standing and has that mean ε, and the sunlight is AM1.5G. The sphere is far smaller than the wavelength, and a value for a range is a mean over photon energy. The dip is the lowest clear local minimum from 390 to 750 nm, and its place is only rough.", "The lowest plasmon is taken as the first energy at which ε₁ rises through zero with an ε₂ under 2, or under 5 if that zero is sharp. The strongest peak of energy loss can lie far higher. Over 8 eV ε₁ often grazes zero, so the plasmon can be many eV wide, and another zero could have counted. Its energy hasn't been tested against measurement."], "structure": {"cell": {"a": 2.937, "c": 6.021}, "sites": [["Ni", "1a", 0, 0, 0], ["Pd", "1b", 0, 0, 0.5], ["Al", "2h", 0.5, 0.5, 0.2301]], "relaxed_in": "r²SCAN", "starting_structure": "a calculated one from the Alexandria database"}, "values": {"unscreened_plasma_energy_of_free_electrons_eV": 7.37, "least_unscreened_plasma_energy_over_polarisations_eV": 7.22, "polarisation_of_plasmon_and_onset": "none, as they are those of the mean ε", "lowest_plasmon_eV": 18.21, "interband_onset_eV": null, "reflectance_percent": {"450 nm": 40, "550 nm": 29, "633 nm": 42, "650 nm": 48}, "permittivity_at_633_nm": {"ε1": -2.1, "ε2": 4.8}, "dip_in_reflectance": {"wavelength_nm": 560, "reflectance_percent": 29}, "interband_ε2": {"0.5 eV": 17, "0.75 eV": 7.5, "1 eV": 6.6, "1.25 eV": 3.2, "1.5 eV": 2.5, "2 eV": 4.2, "3 eV": 13, "5 eV": 7.3}, "plasmonic_quality_−ε1/ε2_at_633_nm": 0.43, "colour_CIELAB": {"L*": 63, "a*": 12, "b*": -9, "C*": 15}, "sunlight_absorbed_by_an_opaque_piece_percent": 34, "daylight_through_a_10_nm_film_percent": 54, "width_of_hyperbolic_range_eV": 0.0, "absorption_of_a_small_sphere_in_water_um2_per_um3": {"400 to 700 nm": 24, "700 to 1350 nm": 6.3}, "mean_interband_ε2_from_800_to_2500_nm": 6.3}, "ground_state": {"method": "r²SCAN", "program": "dft", "energy_above_hull_meV_per_atom": 27, "magnetic_order": "none"}, "notes_on_the_results": {"notes": ["The free electrons' plasma energy is 7.37 eV (7.4 across c and 7.2 along c). The mean ε₁ first rises through zero at 2.07 eV, but with an ε₂ of 5.3 that is too damped to count as a plasmon. The lowest zero that is sharp, or has little loss, is the plasmon at 18.21 eV.", "Up to 8 eV, the mean ε₂ of the transitions between bands has local peaks of 13 at 3.1 eV and 8.4 at 5.3 eV. It is already over 1 at 0.3 eV, the lowest energy that is looked at, so no onset is given. A clear window, in which it stays under 1 just above the plasmon, is looked for only where the plasmon lies under 5 eV.", "At 633 nm, by axis, ε is −1.1 + 4.7i across c and −4.0 + 5.0i along c. Depending on the polarisation, it reflects 36% across c and 54% along c, a contrast of 18 points.", "Between 0.5 and 5 eV, a small sphere of it in water absorbs with its most prominent peak at 1.84 eV, where its cross-section for each volume is 42 μm² per μm³ and ε is −3.4 + 4.0i for the polarisation that absorbs most. The sphere's plasmon needs ε₁ near −3.5 and a small ε₂.", "From 3.77 eV to 4.26 eV, ε₁ is negative for one polarisation and positive for another, and that is the widest of several such stretches. But to count as hyperbolic it has to be larger in size than ε₂ in both, and no such range is 0.05 eV wide. Within that stretch it comes nearest at 4.21 eV, where ε is 0.50 + 7.5i across c and −0.46 + 5.7i along c."]}, "run_times": {"this_property": ["r²SCAN single point with independent-particle optics (4 atoms, 1,152 k-points, 50 bands, k·p interpolation between the k-points): 44 s on 4 vCPUs (AMD EPYC)."]}}